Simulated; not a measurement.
{"formula": "LaRhPtGa2", "space_group": "P4/nmm", "property": "orbital make-up of the electronic states", "method": {"name": "r²SCAN, with Löwdin's projections of the states", "program": "our DFT code", "known_error": "In our tests on 61 crystals, our DFT code and VASP agreed within 0.05 eV on a centre and 1 point on a share nine times in ten, but another choice of orbitals often changes a share by 10 to 60% of itself, and typically moves a centre by 0.1 eV, or by 0.3 for an early metal's d and 0.7 for a metal's p."}, "notes": ["Our DFT code projects the states on free atoms' orbitals, made orthogonal by Löwdin's method, and our own script averages over energy, so counts and shares are approximate.", "A shell's centre is the mean energy of the middle 80% of its filled states, over all its element's atoms, and its marks are the means around their 10% and 90% points. Its count includes its share of the bonds, so a formally empty shell has one too.", "Energies are from the Fermi level, and states are counted down to −12 eV, or −17 for La 5d, Ga 4s and Ga 4p. A shell may have gaps between its marks, so its centre is a mean and needn't be a level. Weight in a distant band can pull a mark far out, and the centre too.", "Densities of states are of both spins, and are converged to about 5%, except beside narrow peaks and in dips. Those at the Fermi level are averaged over about 0.1 eV, so beside a steep edge they take in its tail.", "The rest of the states lies in shells that aren't named, such as most elements' outer s, or in no orbital, as between the atoms. Most metals' empty p shells aren't projected on, so their neighbours' counts and shares take in part of that weight.", "The d shell of La is wide enough to take in part of the neighbours' states, so its weight in the filled states and at the Fermi level can be too high.", "The f shell of La is empty in the free atom, so its count is mixed in from other states, and its weight in the filled states and at the Fermi level depends much on the projection.", "These states are calculated without spin–orbit coupling, which would split Pt 5d."], "values": {"filled_shells": {"La 5d": {"electrons_per_atom": 2.0, "centre_eV": -2.83, "lower_mark_eV": -7.0, "upper_mark_eV": -0.3}, "La 4f": {"electrons_per_atom": 0.2, "centre_eV": -1.98, "lower_mark_eV": -4.7, "upper_mark_eV": -0.2}, "Rh 4d": {"electrons_per_atom": 8.4, "centre_eV": -2.56, "lower_mark_eV": -4.3, "upper_mark_eV": -1.4}, "Pt 5d": {"electrons_per_atom": 8.9, "centre_eV": -3.63, "lower_mark_eV": -5.1, "upper_mark_eV": -2.2}, "Ga 4s": {"electrons_per_atom": 1.2, "centre_eV": -6.8, "lower_mark_eV": -8.7, "upper_mark_eV": -1.9}, "Ga 4p": {"electrons_per_atom": 2.0, "centre_eV": -3.1, "lower_mark_eV": -6.1, "upper_mark_eV": -0.5}}, "states_at_the_fermi_level_per_eV_per_atom": 0.43, "mean_states_per_eV_per_atom_in_ranges_from_the_fermi_level": {"−1.5 to 0 eV": 0.45, "−0.3 to 0 eV": 0.44, "0 to 0.3 eV": 0.48, "0 to 1.5 eV": 0.54}, "shares_at_the_fermi_level_percent": {"Ga 4p": 36, "La 5d": 30, "Rh 4d": 10, "Pt 5d": 10, "La 4f": 4, "Ga 4s": 4, "the rest": 7}, "states_at_the_fermi_level_per_eV_per_atom_of_its_element": {"La 5d": 0.64, "La 4f": 0.076, "Rh 4d": 0.22, "Pt 5d": 0.21, "Ga 4s": 0.037, "Ga 4p": 0.38}}, "structure": {"origin_choice": 2, "cell": {"a": 4.368, "c": 10.03}, "sites": [["La", "2c", 0.25, 0.25, 0.2421], ["Rh", "2a", 0.75, 0.25, 0], ["Pt", "2c", 0.25, 0.25, 0.6316], ["Ga", "2b", 0.75, 0.25, 0.5], ["Ga", "2c", 0.25, 0.25, 0.8817]], "relaxed_in": "r²SCAN", "starting_structure": "a calculated one from the Open Quantum Materials Database"}, "ground_state": {"method": "r²SCAN", "program": "our DFT code", "energy_above_hull_meV_per_atom": 0, "magnetic_order": "none"}, "notes_on_the_results": {"notes": ["Within 1.5 eV of the Fermi level the density of states, per eV and atom and averaged over about 0.1 eV, is highest (0.76) at +0.85 eV. Within 1.5 eV of the Fermi level it is lowest (0.38) at −1.15 eV."]}, "run_times": {"this_property": ["Our DFT code, r²SCAN single point with density of states (10 atoms, 256 k-points, 1,575-point k-mesh for the density of states): 17 s on 16 vCPUs (AMD EPYC)."]}}